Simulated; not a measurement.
{"formula": "V3Cr2Ru3", "space_group": "Immm", "property": "Mössbauer parameters", "of": {"nucleus": "99Ru"}, "method": {"name": "r²SCAN", "program": "dft", "known_error": "In our tests its isomer shifts missed 11 measured ones by 0.06 mm/s on average, of a range of 1.9."}, "notes": ["The parameters are for atoms at rest. Velocities are for the γ ray of 89.4 keV. The coupling is eQVzz, for the excited level's tabulated quadrupole moment Q of +231 mb (Stone, IAEA, INDC(NDS)-0833, 2021). A site's number counts its element's sites in the structure's order.", "The hyperfine field rests on the calculated magnetic order, leaves out its orbital and dipolar parts, which can be as large, and isn't given as a value. In our tests on two oxides, with parallel spins, it was 0.9 and 2.9 times the measured one.", "The isomer shift is against Ru metal, from the density at the nucleus by a straight line that is fitted to the measured shifts of 11 sites. Four of those are complex ions, which we calculated in salts of our own choice. We haven't compared this nucleus's calculated couplings with measured ones.", "The gradients are those of the magnetic state, whose order, uneven filling of the orbitals or slight distortion can give a site a gradient or an asymmetry that the structure's symmetry forbids.", "The remaining notes are on the crystal's structure and ground state.", "r²SCAN puts the magnetic metals Cr, Fe and Co too low in energy beside many of their compounds, so one that has been made can seem unstable, most of all where that element is among its competing phases.", "A non-collinear magnetic order, of which none was calculated, may be lower.", "r²SCAN can give a metal moments that are too large, or that the real one lacks, and can choose the wrong order."], "structure": {"cell": {"a": 2.971, "b": 4.214, "c": 16.983}, "sites": [["V", "2a", 0, 0, 0], ["V", "4j", 0.5, 0, 0.372], ["Cr", "4i", 0, 0, 0.2531], ["Ru", "2c", 0.5, 0.5, 0], ["Ru", "4j", 0.5, 0, 0.1212]], "relaxed_in": "r²SCAN", "starting_structure": "a calculated one from the Alexandria database"}, "values": {"sites": {"Ru1": {"isomer_shift_mm_per_s": 0.07, "quadrupole_coupling_mm_per_s": 0.03, "Vzz_1e21_V_per_m2": 0.4, "asymmetry": 0.77, "Vzz_axis": "along b", "contact_hyperfine_field_T": null}, "Ru2": {"isomer_shift_mm_per_s": 0.09, "quadrupole_coupling_mm_per_s": -0.09, "Vzz_1e21_V_per_m2": -1.11, "asymmetry": 0.36, "Vzz_axis": "along c", "contact_hyperfine_field_T": null}}, "mean_isomer_shift_mm_per_s": 0.08}, "ground_state": {"method": "r²SCAN", "program": "dft", "energy_above_hull_meV_per_atom": 53, "magnetic_order": "antiferromagnetic"}, "notes_on_the_results": {"notes": ["At Ru1 the calculation gives a contact hyperfine field of size 6.7 T.", "At Ru2 the calculation gives a contact hyperfine field of size 4.6 T.", "By Löwdin's projections, Ru1's d orbitals hold 7.34 electrons, and dxy + dx²−y² − (dxz + dyz)/2 − dz² is +0.02, with z along the axis of Vzz; Ru2's d orbitals hold 7.35 electrons, and dxy + dx²−y² − (dxz + dyz)/2 − dz² is −0.02, with z along the axis of Vzz. These counts move charge from anions to cations, so they compare only between sites with like neighbours, and to about 0.03 electron. A positive imbalance makes Vzz more positive, but uneven p orbitals, which aren't counted, often outweigh it."]}, "run_times": {"this_property": ["r²SCAN single point with electric field gradients, 2 runs (16 atoms, spin-polarised): 1.8 min (432 k-points) and 2.9 min (918 k-points) on 16 vCPUs (AMD EPYC).", "r²SCAN single point (16 atoms, 432 k-points, spin-polarised): 95 s on 16 vCPUs (AMD EPYC).", "Together these used 1.7 vCPU-hours."]}}